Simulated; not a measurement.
{"formula": "ZnSiN2", "space_group": "Pna2_1", "property": "relaxed structure and ground state", "method": {"name": "B3LYP", "program": "dft", "in_general": "The crystal is relaxed with density functional theory in a plane-wave PAW code, using B3LYP, a hybrid functional that was fitted to molecules, with a fifth of exact exchange, with spin. DFT starts from a learned potential's guess (PET-MAD or PET-OMat) where that lies near the starting structure, and from the starting structure too where the guess goes far. A few collinear magnetic orders are tried wherever a moment survives, and the relaxation keeps the starting symmetry unless such an order lowers it. All this is at 0 K, for perfectly ordered crystals, without zero-point energy, spin–orbit coupling, a Hubbard U or long-range dispersion forces. Here r²SCAN relaxes each crystal first and searches its magnetic orders. B3LYP then relaxes it again on a coarser k-mesh, and its energy is corrected to the usual mesh by the change that r²SCAN shows between the two. In HSE06, where we tested it, that leaves an error of about 2 meV per atom in an insulator, and up to 20 in a metal. Where both functionals give a crystal no moments and a gap of over 0.15 eV, and r²SCAN shows that the coarser mesh displaces its structure, that is corrected in the same way."}, "values": {"volume_Å3_per_atom": 10.53, "density_g_per_cm3": 4.79, "formation_energy_eV_per_atom": -0.823, "band_gap_eV": 5.07, "least_direct_gap_eV": 5.44, "magnetic_order": "none"}, "structure": {"cell": {"a": 5.278, "b": 6.31, "c": 5.059}, "sites": [["Zn", "4a", 0.0846, 0.1246, 0], ["Si", "4a", 0.0717, 0.6252, 0.0015], ["N", "4a", 0.0541, 0.5972, 0.346], ["N", "4a", 0.1096, 0.1534, 0.4079]], "relaxed_in": "B3LYP", "starting_structure": "a calculated one from the Materials Project", "before_relaxation": {"space_group": "Pna2_1", "cell": {"a": 5.239, "b": 6.252, "c": 5.025}, "sites": [["Zn", "4a", 0.0835, 0.1244, 0], ["Si", "4a", 0.0727, 0.6251, 0.0006], ["N", "4a", 0.0557, 0.5985, 0.3462], ["N", "4a", 0.108, 0.1522, 0.4054]]}}, "notes_on_the_results": {"notes": ["Relaxed ZnSiN₂: space group Pna2_1, 16 atoms in the primitive cell, 10.53 Å³ per atom, 4.79 g/cm³", "Neighbours: Zn has 4 N at 2.06 to 2.09 Å [ZnN₄ tetrahedron, angles 105 to 117°]. Si has 4 N (1 at 1.74, 1 at 1.75 and 2 at 1.76 Å) [SiN₄ tetrahedron]. N1 has 2 Si at 1.74 and 1.75 Å (123° apart) and 2 Zn at 2.06 and 2.07 Å. N2 has 2 Si at 1.76 Å (122° apart) and 2 Zn at 2.08 and 2.09 Å. The shortest Zn–Si distance is 3.02 Å, Si–Si 3.07 Å and Zn–Zn 3.08 Å.", "Formation energy: −0.823 eV per atom, from hcp Zn (space group P6_3/mmc), Si (space group Fd-3m) and N₂ molecules.", "Magnetism: no moments.", "r²SCAN had relaxed the crystal to 10.28 Å³ per atom.", "Band gap (B3LYP): 5.07 eV, indirect, from the zone-boundary point k = (0, 0.5, 0.5) to Γ. The least direct gap is 5.44 eV, at Γ. On this structure r²SCAN's gap is 3.64 eV, and its least direct gap is 3.99 eV. Here k is in the reciprocal axes of the conventional cell."]}, "run_times": {"this_calculation": ["r²SCAN single point, 4 runs (16 atoms): from 6 s (3×3×3 k-mesh) to 28 s (240 k-points) on 4 vCPUs, summing to 67 s.", "r²SCAN relaxation (16 atoms, 72 k-points, 4 steps): 12 s on 4 vCPUs (Intel Xeon 6975P-C).", "B3LYP relaxation (16 atoms, 3×3×3 k-mesh, 6 steps): 28 s on 16 vCPUs (Intel Xeon).", "r²SCAN single point with band energies (16 atoms, 72 k-points, bands at 93 k-points): 11 s on 16 vCPUs (Intel Xeon).", "r²SCAN single point with band energies (16 atoms, 72 k-points, bands at 15 k-points): 11 s on 4 vCPUs (AMD EPYC).", "B3LYP single point with band energies (16 atoms, 36 k-points, bands at 3 k-points): 19 s on 16 vCPUs (Intel Xeon).", "Together these used 21 vCPU-minutes."]}}